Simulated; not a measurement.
{"formula": "ZnWO4", "space_group": "P2/c", "property": "the optical frequencies, with the atoms that move in each", "method": {"name": "lattice dynamics at Γ, starting from the crystal as relaxed in BEEF-vdW", "program": "VASP 6.6.1", "run_in": "BEEF-vdW", "as_run": ["VASP calculated the vibrations at Γ from displacements in BEEF-vdW, for the relaxed crystal."], "in_general": "The harmonic frequencies at the zone centre of the primitive cell are calculated in the ground state's own method and magnetic order, for a metal or an insulator. They leave out the longitudinal shift, anharmonicity and the rest of the zone, so they can't show that a crystal is stable. Against 15 or more crystals' measurements, r²SCAN's and HSE06's highest frequency was typically 2 or 3% off, more if soft. Our DFT code gives the force constants, or VASP the forces on displaced atoms, from which our own scripts take them. The scripts impose the crystal's symmetry and the acoustic sum rule, and find the modes."}, "notes": ["VASP calculated the vibrations at Γ from displacements in BEEF-vdW, for the relaxed crystal."], "values": {"lowest_optical_vibration_at_Γ_in_cm⁻¹": 74, "highest_vibration_at_Γ_without_the_longitudinal_shift_in_cm⁻¹": 863}, "structure": {"cell": {"a": 4.753, "b": 5.862, "c": 4.968, "beta": 90.9}, "sites": [["Zn", "2e", 0, 0.1865, 0.25], ["W", "2f", 0.5, 0.6822, 0.25], ["O", "4g", 0.2463, 0.1281, 0.5961], ["O", "4g", 0.2853, 0.3947, 0.0608]], "relaxed_in": "BEEF-vdW", "starting_structure": "a measured one from the Crystallography Open Database"}, "notes_on_the_results": {"notes": ["Optical vibrations at Γ in cm⁻¹, each with the element that has the largest share of its kinetic energy: 74 (73% W), 109 (72% Zn), 124 (52% Zn), 127 (79% Zn), 128 (74% Zn), 159 (74% Zn), 162 (76% Zn), 170 (63% W), 182 (71% O), 225 (80% O), 250 (84% O), 259 (41% W), 259 (98% O), 268 (72% O), 302 (98% O), 306 (99% O), 324 (83% O), 332 (97% O), 336 (91% O), 390 (98% O), 406 (100% O), 422 (97% O), 477 (97% O), 477 (98% O), 509 (100% O), 523 (90% O), 625 (95% O), 633 (97% O), 676 (96% O), 728 (89% O), 750 (91% O), 824 (99% O), 863 (96% O). In a polar crystal these are the transverse frequencies.", "Each element's frequency in cm⁻¹, if one of its atoms moved in every primitive cell, all in step, with the other atoms held, as a root mean square over sites and directions: Zn 152, W 245 and O 490. The root mean square of all the frequencies at Γ, with the three acoustic ones as zero, is 417 cm⁻¹."]}, "run_times": {"this_calculation": ["VASP, BEEF-vdW forces in one displaced cell for Γ phonons, 20 runs (12 atoms, 108 k-points): 3.0 to 5.2 min each on 16 vCPUs, summing to 83 min."]}}